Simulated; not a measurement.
{"series": "Adatoms on Co(0001) with Zr in a quarter of its top layer", "what_changes": "the adatom", "about": "These values are gathered from the members' own records, and the series may have further members that aren't given here. A pair of members is compared in the methods that have both. The methods disagree on it if two put it in opposite orders, each by more than any stated margin, and it's otherwise too close to tell if one is within that margin. Signs are counted likewise. A percentage is null where the mean size is within the margin. Agreement between methods doesn't show that they're right.", "quantities": [{"quantity": "barrier for hopping, in the easiest direction, in eV", "methods_and_checks": ["Plane-wave PAW in the DFT code. Sites and paths were searched on a learned potential that was corrected to each member's first method, and were converged in every semilocal one, while any hybrid's values are single points. A barrier for hopping is the highest saddle on the lowest route that was found from the adatom's lowest site to a copy of it, less that site's energy. On flat faces, mostly of metals, r²SCAN+rVV10's barriers have a median error of 26% against 87 measurements, which misses our mark of 20%. No strained, capped, alloyed or partly covered metal was among them."], "members": [{"member": "Co", "RPBE": 0.976, "r²SCAN+rVV10": 0.941}, {"member": "Cu", "RPBE": 0.583, "r²SCAN+rVV10": 0.743}, {"member": "Mo", "note": "Its own record lists a doubt.", "RPBE": 1.06, "r²SCAN+rVV10": 0.82}, {"member": "Ru", "RPBE": 0.821, "r²SCAN+rVV10": 0.795}], "agreement": {"margin": 0.02, "r²SCAN+rVV10 against RPBE": {"on_each_member's_sign": {"agree": 4, "disagree": 0}, "on_each_pair's_order": {"agree": 5, "disagree": 1}, "mean_difference": -0.0353, "mean_absolute_difference_as_percent_of_the_mean_size": 13.4, "mean_absolute_difference_in_changes_between_members_as_percent_of_their_mean_size": 76.2}}}, {"quantity": "barrier for exchange with a surface atom, in eV", "methods_and_checks": ["Plane-wave PAW in the DFT code. Sites and paths were searched on a learned potential that was corrected to each member's first method, and were converged in every semilocal one, while any hybrid's values are single points. In an exchange the adatom takes a surface atom's place, and that atom becomes the adatom. On flat faces, mostly of metals, r²SCAN+rVV10's barriers have a median error of 26% against 87 measurements, which misses our mark of 20%. No strained, capped, alloyed or partly covered metal was among them."], "members": [{"member": "Co", "RPBE": 1.216, "r²SCAN+rVV10": 1.493}, {"member": "Mo", "note": "Its own record lists a doubt.", "RPBE": 1.387}, {"member": "Ru", "RPBE": 1.136}], "agreement": {"margin": 0.02}}, {"quantity": "adsorption energy, in eV", "methods_and_checks": ["Plane-wave PAW in the DFT code. Sites and paths were searched on a learned potential that was corrected to each member's first method, and were converged in every semilocal one, while any hybrid's values are single points. An adsorption energy is from the clean slab and the free atom, and is negative where the atom binds. Against 26 measured adsorption energies of metal atoms, nearly all on metals, r²SCAN+rVV10's median error is 26% (0.53 eV; always guessing the measured median gives 15%), and it binds too strongly in 21. That misses our mark of 10%."], "members": [{"member": "Co", "RPBE": -3.898, "r²SCAN+rVV10": -4.402}, {"member": "Cu", "RPBE": -2.989, "r²SCAN+rVV10": -3.89}, {"member": "Mo", "note": "Its own record lists a doubt.", "RPBE": -3.999, "r²SCAN+rVV10": -4.037}, {"member": "Ru", "RPBE": -4.997, "r²SCAN+rVV10": -5.764}], "agreement": {"margin": 0.02, "r²SCAN+rVV10 against RPBE": {"on_each_member's_sign": {"agree": 4, "disagree": 0}, "on_each_pair's_order": {"agree": 5, "disagree": 1}, "mean_difference": -0.553, "mean_absolute_difference_as_percent_of_the_mean_size": 13.9, "mean_absolute_difference_in_changes_between_members_as_percent_of_their_mean_size": 46.6}}}]}